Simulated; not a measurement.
{"material": "amorphous Hf₅₁La₄₉ oxynitride with 11% N", "family": "amorphous high-κ oxides", "design": {"base": "Hf", "second": "La", "second_percent": 49, "third": null, "third_percent": 0, "fourth": null, "fourth_percent": 0, "nitrogen": 11}, "nominal_atomic_percent": {"Hf": 19.15, "La": 18.4, "N": 6.87, "O": 55.59}, "method": "One cell of this glass, which learned potentials quenched from the melt and DFT then relaxed. One cell's values scatter about the glass's. Springs kept the hot anions from pairing. So fast a quench leaves more disorder than a real glass has, and the composition may really crystallise or unmix. VASP then calculated the cells in r²SCAN+rVV10 at one k-point, without spin. A cell counts as relaxed if no force is over 0.15 eV/Å. A learned potential proposes how the ions follow a strain or a field, and directions in which it slides are pinned. That can leave one cell's modulus a fifth too high. The moduli are Voigt's averages, an upper bound. Neighbours are counted within 1.32 times the cation's usual distance to its three nearest anions, and their means are over the cations. The mean bond length averages each kind of bond's median. The formation energy is from the elements' crystals and molecules, whose runs had their own cutoff and k-meshes, with no correction. The electrons' responses are plain r²SCAN's. The spectrum is of independent electrons on a finer mesh, with the empty bands raised by HSE06's shift. Tauc's line is fitted where α is 30,000 to 200,000 per cm, and no gap is given where it ends well below the cells' lowest transitions. The index is at 633 nm, from ε∞ in a finite field, with that spectrum's dispersion.", "check_against_measurements": {"summary": "Against measurements on dense films and bulk glasses of oxides and oxynitrides, this method's mean error, and its root-mean-square error in a change, were: density 1% low and 5% (45 cases); Young's modulus 18% low and 21% (29 cases); index 1% high and 3% (34 cases); dielectric constant κ 3% low and 37% (76 cases); Tauc gap 13% low and 23% (31 cases, and 1 with no value). Over amorphous materials of all sorts, they were 1% high and 2% for 50 bond lengths, and 1% high and 13% for 53 coordination numbers. No formation energy or thermal conductivity was compared.", "properties": {"density": {"bar": "met", "least_change_taken_as_resolved": "12%"}, "Young's modulus": {"bar": "missed, with an error in a change of 21% (23% among films), against a bar of 11% and 64% for predicting no change", "least_change_taken_as_resolved": "26%"}, "refractive index": {"bar": "missed, with an error in a change of 4.1% among films, against a bar of 3.5% and 19% for predicting no change", "least_change_taken_as_resolved": "7%"}, "dielectric constant κ": {"bar": "missed, with an error in a change of 37% (45% among films), against a bar of 15% and 90% for predicting no change", "least_change_taken_as_resolved": "57%"}, "Tauc gap": {"bar": "missed, with an error in a change of 23%, against a bar of 9% and 39% for predicting no change", "least_change_taken_as_resolved": "26%"}, "mean bond length": {"bar": "missed, with an error in a change of 2.7% among films, against a bar of 2% and 22% for predicting no change", "least_change_taken_as_resolved": "4%"}, "mean coordination number": {"bar": "missed, with an error in a change of 13% (15% among films), against a bar of 10% and 69% for predicting no change", "least_change_taken_as_resolved": "17%"}}}, "known_limit": "In the comparison with measurements, five of nine films with much La or Zr had a calculated κ of 1.6 to 1.8 times the measured one, though two of LaLuO₃ had a third too little. So a rise in κ that comes from adding either may not be real.", "atoms_in_the_cell": {"Hf": 20, "La": 19, "N": 7, "O": 58}, "density_g_per_cm3": 7.928, "youngs_modulus_gpa": 113.026, "mean_coordination": 6.462, "mean_bond_length_angstrom": 2.319, "formation_energy_ev_per_atom": -3.517, "bulk_modulus_gpa": 112.653, "shear_modulus_gpa": 42.402, "failures": [], "structure_from_the_learned_potential": {"cubic_cell_side_angstrom": 11.499, "positions_angstrom": {"Hf": [[11.195, 4.102, 2.291], [3.514, 7.916, 1.239], [8.587, 1.916, 8.325], [6.612, 4.257, 9.236], [5.978, 7.315, 6.996], [8.483, 2.926, 2.915], [1.905, 6.891, 6.868], [7.946, 4.346, 5.991], [10.532, 1.783, 4.96], [1.377, 3.745, 0.043], [9.724, 4.756, 11.082], [0.674, 9.988, 0.53], [0.281, 9.853, 8.601], [7.565, 1.996, 11.434], [5.767, 11.255, 7.53], [11.13, 1.182, 11.095], [10.479, 6.055, 5.201], [7.884, 7.986, 4.385], [0.843, 6.673, 10.305], [3.865, 5.685, 9.617]], "La": [[8.633, 10.332, 10.245], [6.756, 7.397, 0.426], [5.871, 1.363, 4.436], [4.215, 9.545, 4.331], [4.063, 3.788, 6.355], [2.092, 1.251, 2.732], [4.63, 3.618, 1.069], [10.093, 7.414, 1.624], [5.849, 5.595, 3.762], [9.23, 6.966, 8.389], [9.069, 10.351, 6.348], [2.081, 0.488, 6.531], [2.396, 5.553, 3.555], [9.318, 11.011, 2.517], [0.327, 3.829, 7.735], [3.662, 9.182, 9.276], [4.844, 11.017, 0.723], [3.564, 1.879, 9.532], [0.576, 9.27, 4.567]], "N": [[11.151, 10.757, 10.34], [0.278, 5.48, 0.435], [8.401, 3.562, 10.077], [7.221, 3.172, 7.529], [7.729, 0.121, 7.932], [1.714, 3.599, 2.007], [0.508, 0.403, 1.213]], "O": [[2.233, 10.96, 4.383], [10.668, 2.332, 2.996], [1.077, 2.223, 10.127], [4.631, 4.124, 8.56], [6.794, 2.941, 1.668], [3.562, 1.578, 0.531], [0.96, 2.028, 5.12], [4.611, 1.342, 6.775], [0.025, 10.604, 6.789], [5.043, 8.638, 11.09], [3.153, 4.12, 10.769], [10.122, 1.96, 7.043], [2.8, 6.98, 10.889], [8.812, 6.536, 11.026], [7.916, 8.124, 6.552], [4.547, 0.296, 2.962], [9.625, 3.741, 4.735], [7.041, 3.598, 4.28], [5.584, 5.504, 10.716], [9.169, 1.127, 10.212], [10.838, 5.446, 9.434], [3.277, 5.941, 5.631], [5.515, 9.223, 7.715], [4.754, 11.343, 9.325], [7.432, 7.114, 2.595], [5.834, 7.734, 4.954], [2.456, 8.599, 5.981], [8.589, 9.153, 0.774], [8.081, 9.92, 4.158], [1.28, 8.09, 8.698], [7.024, 6.211, 8.442], [9.247, 4.606, 1.727], [4.234, 3.715, 3.877], [2.297, 2.652, 7.572], [11.421, 7.494, 6.325], [0.821, 5.2, 5.965], [9.961, 7.865, 4.169], [6.933, 0.116, 11.442], [11.452, 5.748, 3.402], [8.348, 1.3, 4.12], [4.277, 6.071, 1.888], [9.76, 9.233, 8.436], [11.211, 9.364, 2.192], [6.056, 5.347, 6.11], [8.357, 6.011, 4.851], [4.145, 7.005, 8.083], [11.434, 8.172, 11.187], [4.905, 8.985, 2.16], [5.763, 10.855, 5.532], [2.064, 10.881, 8.628], [10.548, 11.305, 4.51], [2.352, 7.903, 2.865], [8.886, 1.522, 1.393], [2.644, 9.669, 0.393], [10.862, 3.126, 0.321], [9.646, 5.176, 6.94], [5.83, 2.706, 10.521], [1.919, 5.559, 8.658]]}}, "structure_relaxed_by_dft": {"cubic_cell_side_angstrom": 11.486, "positions_angstrom": {"Hf": [[11.195, 4.142, 2.302], [3.497, 7.893, 1.244], [8.563, 1.905, 8.282], [6.6, 4.247, 9.233], [5.941, 7.294, 6.994], [8.512, 2.936, 2.842], [1.945, 6.882, 6.87], [7.969, 4.329, 5.966], [10.524, 1.787, 4.905], [1.369, 3.723, 0.058], [9.706, 4.766, 11.053], [0.682, 10.009, 0.538], [0.272, 9.845, 8.641], [7.555, 1.952, 11.389], [5.735, 11.246, 7.543], [11.0, 1.218, 11.183], [10.485, 6.058, 5.189], [7.863, 7.971, 4.394], [0.852, 6.665, 10.285], [3.858, 5.667, 9.621]], "La": [[8.61, 10.289, 10.238], [6.739, 7.389, 0.458], [5.897, 1.393, 4.379], [4.242, 9.55, 4.337], [4.054, 3.738, 6.375], [2.122, 1.274, 2.774], [4.633, 3.607, 1.068], [10.103, 7.409, 1.614], [5.823, 5.583, 3.793], [9.201, 6.946, 8.378], [9.059, 10.341, 6.338], [2.036, 0.48, 6.534], [2.397, 5.555, 3.587], [9.292, 10.974, 2.506], [0.308, 3.841, 7.727], [3.645, 9.158, 9.279], [4.827, 10.998, 0.706], [3.511, 1.846, 9.518], [0.587, 9.246, 4.543]], "N": [[11.081, 10.773, 10.38], [0.284, 5.506, 0.441], [8.403, 3.551, 10.05], [7.191, 3.166, 7.499], [7.718, 0.094, 7.91], [1.722, 3.629, 2.039], [0.54, 0.433, 1.23]], "O": [[2.245, 10.95, 4.395], [10.657, 2.343, 2.953], [0.982, 2.223, 10.142], [4.621, 4.114, 8.552], [6.809, 2.834, 1.657], [3.538, 1.602, 0.525], [0.966, 2.035, 5.082], [4.514, 1.312, 6.858], [0.017, 10.59, 6.824], [5.048, 8.614, 11.073], [3.132, 4.112, 10.749], [10.057, 1.976, 6.961], [2.812, 6.982, 10.878], [8.789, 6.55, 10.985], [7.879, 8.121, 6.556], [4.564, 0.305, 2.947], [9.668, 3.78, 4.667], [7.094, 3.618, 4.229], [5.571, 5.476, 10.728], [9.104, 1.1, 10.141], [10.819, 5.451, 9.417], [3.348, 5.904, 5.627], [5.452, 9.222, 7.662], [4.764, 11.316, 9.378], [7.404, 7.071, 2.623], [5.81, 7.719, 4.954], [2.497, 8.564, 5.936], [8.585, 9.135, 0.805], [8.052, 9.91, 4.142], [1.31, 8.097, 8.675], [6.98, 6.222, 8.461], [9.238, 4.642, 1.72], [4.261, 3.599, 3.864], [2.243, 2.655, 7.579], [11.436, 7.489, 6.317], [0.871, 5.21, 5.935], [9.942, 7.871, 4.173], [6.948, 0.07, 0.026], [11.467, 5.799, 3.394], [8.374, 1.31, 4.048], [4.275, 6.053, 1.89], [9.756, 9.199, 8.443], [11.204, 9.37, 2.192], [6.081, 5.329, 6.117], [8.365, 6.027, 4.897], [4.109, 6.994, 8.07], [11.453, 8.199, 11.135], [4.892, 8.962, 2.156], [5.766, 10.908, 5.532], [2.049, 10.885, 8.661], [10.552, 11.283, 4.501], [2.324, 7.888, 2.852], [9.016, 1.517, 1.265], [2.649, 9.659, 0.373], [10.844, 3.186, 0.349], [9.665, 5.139, 6.929], [5.833, 2.685, 10.498], [1.914, 5.552, 8.649]]}}, "run_times": ["melt and quench on the learned potential PET-MAD-S 1.6 (with VASP's single points, to correct its pressure), 6 runs (96 to 104 atoms): 6,743 to 10,147 s each on 4 vCPUs (AMD EPYC).", "r²SCAN+rVV10 relaxation in VASP, 6 runs (96 to 104 atoms): 514 to 7,851 s each on 16 vCPUs (AMD EPYC, Intel Xeon).", "r²SCAN response to a field in VASP, 4 runs (101 to 104 atoms): 3,325 to 5,388 s each on 16 vCPUs (AMD EPYC, Intel Xeon).", "r²SCAN+rVV10 force constants in VASP, 4 runs (101 to 104 atoms): 1,448 to 3,294 s each on 16 vCPUs (AMD EPYC).", "r²SCAN+rVV10 elastic constants in VASP, 6 runs (96 to 104 atoms): 1,584 to 5,161 s each on 16 vCPUs (AMD EPYC, Intel Xeon).", "HSE06 levels in VASP, 4 runs (101 to 104 atoms): 514 to 854 s each on 16 vCPUs (AMD EPYC).", "r²SCAN optical spectrum in VASP, 4 runs (101 to 104 atoms): 1,507 to 1,788 s each on 16 vCPUs (AMD EPYC)."]}